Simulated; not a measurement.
{"formula": "Mn2Co2GeSi", "space_group": "Pmc2_1", "property": "magnetic ground state among collinear orders", "method": {"name": "r²SCAN", "program": "dft", "known_error": "On metals of V to Ni other than oxides and halides in our tests, it told rightly whether a magnet has a net moment or is an antiferromagnet in 82 of 96, made strong magnets' net moments 14% too large on average, and gave moments to 13 of 22 that have no magnetic order. Its competing phases and elements may have used any of our builds. Put on one zero, their energies agreed within 0.13 meV per atom in nine of ten, but about one magnetic run in fifty ended in another state."}, "notes": ["The moments are spins alone, and a site's is that within a sphere whose radius is about 0.4 of its atom's shortest bond.", "A label such as Mn1 counts that element's sites, in the structure's order.", "The polarisation is averaged over about 0.1 eV.", "Moments that are too large can reverse the polarisation's sign, as they do in iron.", "r²SCAN puts the magnetic metals Cr, Fe and Co too low in energy beside many of their compounds, so one that has been made can seem unstable, most of all where that element is among its competing phases.", "In our tests r²SCAN made most magnetic metals' net moments too large, a few by over half. A weak moment can be several times too large, and even a large one may not be real.", "r²SCAN's large moments on Mn made several metals' volumes over 5% too large in our tests."], "caution": "Some of these results are doubtful; see the notes after them.", "values": {"magnetic_order": "ferromagnetic", "kind_of_order_is_decided_in_this_method": true, "net_moment_μB_per_formula_unit": 7.98, "magnetisation_T": 1.24, "site_moments_μB": {"Mn1": 3.39, "Mn2": 3.5, "Co1": 0.87, "Co2": 0.72, "Ge": -0.09, "Si": -0.11}, "spin_polarisation_at_fermi_level_percent": 70, "list_of_orders": [{"order": "parallel spins", "energy_meV_per_magnetic_atom": 0}, {"order": "spins opposed in all of the Mn1–Mn1 pairs at 3.02 Å, none of the Mn2–Mn2 pairs at 3.05 Å and all of the Mn1–Mn2 pairs at 3.20 Å", "energy_meV_per_magnetic_atom": 38}, {"order": "spins opposed in none of the Mn1–Mn1 pairs at 3.02 Å, all of the Mn2–Mn2 pairs at 3.05 Å and none of the Mn1–Mn2 pairs at 3.20 Å", "energy_meV_per_magnetic_atom": 72}]}, "structure": {"cell": {"a": 3.76, "b": 6.835, "c": 5.83}, "sites": [["Mn", "2a", 0, 0.0569, 0], ["Mn", "2b", 0.5, 0.4347, 0.0339], ["Co", "2a", 0, 0.3004, 0.3429], ["Co", "2b", 0.5, 0.1853, 0.6662], ["Ge", "2a", 0, 0.3684, 0.7394], ["Si", "2b", 0.5, 0.126, 0.2867]], "relaxed_in": "r²SCAN", "starting_structure": "a calculated one from the Materials Project"}, "ground_state": {"method": "r²SCAN", "program": "dft", "energy_above_hull_meV_per_atom": 37}, "notes_on_the_results": {"notes": ["By their coarse meshes of k-points, the list's energies can be several meV off.", "This is the lowest state found from 36 collinear starts. The list's distances and energies, per Mn or Co atom, are from rougher runs with fewer k-points, on the structure relaxed from parallel spins. With the two compared states relaxed and with the full k-points, the best other state lies 24 meV per Mn or Co atom higher. The list leaves out further states, from +76 up.", "The best other state, which lay at +38 meV per Mn or Co atom in the rougher runs, has relaxed into a structure that differs from the ground state's by a strain of up to 2.5% and shifts of up to 0.06 Å. A start with parallel spins that is relaxed from there reaches no clearly lower form.", "The minority spin has a gap of 0.12 eV, with the Fermi level within 0.05 eV of its upper edge."]}}